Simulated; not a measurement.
{"material": "amorphous B₄₁Al₄₀Si₁₉ oxide", "nominal_atomic_percent": {"Al": 15.41, "B": 15.8, "O": 61.46, "Si": 7.32}, "how_its_cells_were_made": "The learned potential PET-MAD-S 1.6 cooled 6 melts of about 100 atoms (starting temperature 3300 to 4000 K) at 91 to 110 K/ps, with its pressure corrected to DFT's, to 45% of their starting temperature, and then to 300 K in a few ps. VASP, in r²SCAN+rVV10 without spin, then relaxed each glass's atoms and volume at 0 K. Springs kept the hot anions from pairing. So fast a quench leaves more disorder than a real glass has, and the composition may really crystallise or unmix.", "cell": "Number 2 of 6. One cell's values scatter about the glass's.", "atoms_in_the_cell": {"Al": 15, "B": 15, "O": 61, "Si": 8}, "structure": {"method": "A learned potential's quench, last relaxed in r²SCAN+rVV10 by our DFT code.", "cubic_cell_side_angstrom": 10.492, "positions_angstrom": {"Al": [[2.94, 1.76, 4.0], [7.68, 1.33, 1.61], [4.64, 0.4, 1.56], [4.73, 9.87, 9.22], [6.58, 9.61, 6.52], [6.13, 4.75, 9.11], [9.48, 8.84, 7.36], [1.63, 2.47, 9.03], [0.71, 6.3, 7.65], [3.67, 7.7, 7.77], [6.8, 7.41, 8.79], [7.54, 0.07, 8.9], [9.4, 3.97, 8.34], [10.46, 1.0, 7.52], [7.49, 6.62, 0.8]], "B": [[9.91, 10.33, 2.19], [6.92, 9.27, 0.8], [2.51, 8.2, 3.9], [3.11, 5.52, 1.38], [4.6, 7.57, 5.17], [8.57, 5.99, 3.28], [5.4, 5.66, 6.85], [1.24, 6.85, 0.54], [3.14, 4.98, 8.17], [7.77, 2.81, 10.11], [0.48, 2.88, 3.53], [1.95, 10.17, 7.69], [5.01, 2.29, 10.46], [9.76, 6.77, 9.51], [9.02, 9.61, 4.64]], "O": [[6.19, 6.12, 10.21], [4.34, 2.75, 3.86], [9.54, 8.57, 5.45], [1.85, 1.04, 7.94], [5.25, 8.98, 5.49], [1.16, 8.21, 3.95], [4.65, 6.91, 6.49], [3.07, 9.42, 8.04], [5.27, 6.91, 4.16], [9.08, 10.45, 8.03], [7.78, 2.54, 5.65], [7.63, 8.44, 7.38], [7.36, 1.54, 3.28], [9.04, 0.28, 1.29], [7.09, 8.19, 1.54], [5.83, 0.81, 5.49], [6.47, 0.05, 1.19], [9.8, 3.39, 4.05], [9.5, 4.18, 6.63], [5.64, 4.88, 5.71], [7.6, 1.6, 9.57], [3.24, 0.4, 5.08], [4.58, 1.01, 10.12], [9.49, 9.86, 3.45], [2.51, 6.3, 8.05], [9.79, 6.54, 3.62], [2.93, 1.12, 2.26], [3.51, 4.28, 1.77], [3.21, 7.89, 5.02], [8.38, 6.89, 9.68], [5.85, 4.6, 2.97], [0.63, 6.54, 5.98], [2.39, 3.95, 8.54], [10.26, 5.41, 8.86], [7.84, 3.92, 9.2], [7.85, 2.94, 0.94], [10.27, 7.64, 8.37], [6.0, 10.46, 7.97], [7.95, 10.28, 5.27], [0.77, 9.72, 7.16], [5.01, 10.32, 3.18], [7.08, 9.17, 9.9], [0.76, 10.38, 1.93], [3.99, 6.57, 1.29], [1.57, 2.72, 4.32], [5.04, 8.12, 8.76], [3.11, 8.52, 2.72], [6.54, 5.9, 7.71], [8.27, 5.73, 2.01], [7.7, 5.83, 4.34], [0.52, 2.46, 2.22], [10.43, 6.94, 0.23], [4.48, 4.95, 7.9], [5.15, 2.32, 1.41], [4.23, 9.32, 0.54], [2.05, 7.95, 0.31], [1.77, 1.72, 0.05], [10.13, 1.62, 5.96], [10.38, 2.51, 8.6], [5.29, 3.33, 9.73], [1.78, 5.69, 1.06]], "Si": [[7.22, 1.32, 4.8], [6.11, 5.52, 4.29], [9.37, 2.99, 5.57], [4.7, 10.37, 4.71], [4.73, 3.53, 2.54], [0.07, 7.35, 4.74], [1.47, 1.32, 1.54], [3.4, 8.09, 1.21]]}}, "density": {"method": "The volume that VASP's r²SCAN+rVV10 gave after the learned potential's quench.", "known_error": "It was 4% from the measured density (root mean square) in 45 oxide glasses and dense films.", "g_per_cm3": 2.54}, "thermal_conductivity": {"method": "Calculated by the harmonic theory of Allen and Feldman, in r²SCAN+rVV10 without spin, by our plane-wave PAW DFT code. That relaxed the cell's atoms again at its volume, to 0.003 eV/Å, and found its force constants by perturbation theory, at 500 eV and Γ. They were interpolated to 4×4×4 wavevectors, with the long-ranged forces of the Born charges. A mode's diffusivity sums its couplings to the others by the heat flux, and we gave that sum's delta function a Gaussian's standard deviation of 1.7 meV, which is four spacings of the lower half of the modes. The modes have Bose–Einstein statistics, and the structure is frozen at every temperature. Anharmonicity, the long free paths of sound waves, any electrons' heat and a film's interfaces are left out.", "known_error": "It usually reads low, and it failed its check on films. For about 55 bulk oxide glasses at room temperature, it gave a median 0.8 of the measured value, and 0.65 to 1.1 for eight in ten. About a quarter of those were measured as diffusivities, which we multiplied by our own heat capacities. For 19 oxide and nitride films the median was 0.8 too, but that range was 0.5 to 1.6, and it predicted the changes between one laboratory's films no better than assuming none. In–Zn and In–Ga–Zn oxides read 0.45 to 0.75, and no oxide of Hf or Zr could be checked. Other temperatures are nearly unchecked, and the cold values can be much lower still, as Si₃N₄'s was at 100 K.", "at_300_k_w_per_m_k": 0.888, "along_x_y_and_z_at_300_k_w_per_m_k": [0.914, 0.823, 0.926], "by_temperature_w_per_m_k": {"100 K": 0.403, "150 K": 0.585, "200 K": 0.717, "250 K": 0.815, "300 K": 0.888, "400 K": 0.986, "500 K": 1.05, "600 K": 1.09}}, "dielectric_response": {"method": "Perturbation theory in r²SCAN+rVV10 by our DFT code, on a shifted 2×2×2 mesh, with the ions' part from the harmonic modes at Γ. One soft mode can dominate that part in a cell.", "known_error": "These weren't themselves checked against measurements. In 356 oxide cells both constants were a median 2% above those of a method in VASP, whose static constant erred by about 25% against measured oxides. That one was 1.6 to 1.8 times too high for five of nine films with much La or Zr, and only 0.4 to 0.6 of the four highest measured constants, those of Nb₂O₅, SrTa₂O₆, LaLuO₃ and a bismuth borate.", "electronic_dielectric_constant": 2.46, "static_dielectric_constant": 5.87, "mean_born_charges_e": {"Al": 2.79, "B": 2.27, "O": -1.66, "Si": 3.17}}, "run_times": ["r²SCAN+rVV10 relaxation, perturbation theory with a field and Allen–Feldman sums in our DFT code (99 atoms): 387 s on 16 vCPUs (AMD EPYC)."]}